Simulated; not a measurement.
{"step": "SiH4* → SiH3* + H*", "face": "CoSi(100)", "about": "Part of a network of reactions for the thermal atomic layer deposition of CoSi on itself. The slab was cut from the crystal at rev-vdW-DF2's lattice (a = 4.419 Å), and is 7.5 Å thick, with its lowest 50% of atoms held and Co and Si outermost. In rev-vdW-DF2 it had the lowest surface energy, by only 1 to 3%, of 29 endings of 6 low-index faces that aren't polar, each in its smallest cell, at chemical potentials midway between those of the film's equilibria with its two neighbouring solids. In rev-vdW-DF2's tests of this slab with Cl, CO and an adatom, a finer k-mesh than the energies' moved an energy of adsorption by up to 0.008 eV (0.5%), a wider cell (where the site was the same) by 0.005 eV (0.3%), and more held layers by 0.01 eV (0.7%), where the percentages are of those energies' mean size. The clean slab has no moment in rev-vdW-DF2, but r²SCAN+rVV10 has a magnetic state that is 20 meV an atom lower, which isn't used.", "method": "Plane-wave PAW DFT in our DFT code. rev-vdW-DF2 made the structures and vibrations, from starts that learned potentials proposed, and r²SCAN+rVV10, optB88-vdW and RPBE are single points on those structures. optB88-vdW is close kin to rev-vdW-DF2, so their agreement shows little, and RPBE has no dispersion, so it binds large fragments too weakly. A star marks what is adsorbed. Each fragment is alone in its cell on a clean face, where a film that grows is crowded and rough. Energies are electronic, with no zero-point energy unless they say so. The slab is Co48Si48, with its lowest 48 atoms held, in a cell of 1.17 nm² by 22.5 Å, with a dipole correction. Its k-mesh is 2×2 shifted for structures and 3×3 for energies, which are extrapolated from a Gaussian smearing of 0.2 eV. Each energy had a search for lower electronic states. rev-vdW-DF2's also tested for a magnet, and the other methods have spin only where it found one. Wavenumbers are with the slab held still, so by the reduced mass the stretch of a bond to one of its atoms is too low, by up to about half where that atom is much the lighter. Reactants and products are each at their lowest found, and apart, from runs that aren't among those timed here. For a metal complex that any cycle doses, a whole silane, H2, O2, O3 and N2O, that is only among the forms in which it lands from the gas. Free molecules and solids were relaxed in rev-vdW-DF2 too, in cells and meshes of their own, and each method has one cutoff for them and the slab. Atoms count as bonded within 1.22 times the sum of their covalent radii plus 0.1 Å, and hollows of different stacking aren't told apart.", "search": "The learned potential PET-MAD began 18 scans and 40 guesses with the bonds half made, and refined the lowest, which it also tried at 24 other places. Another learned potential climbed from 32 copies of the lowest tops. DFT tried 4 of the lowest paths, and a lower one may exist. Moves between sites and conformers are taken to be faster than the step. One calculator jumped between all these structures, which is the likely cause of any warning on its trajectory's energy.", "known_errors": ["Against 15 barriers of small molecules on Ru, Rh, Ir and NiAl, derived from measurements (three are those of functionals that match molecular beams, one of them RPBE), the mean absolute error was 0.41 eV (46% of the mean size) in rev-vdW-DF2, 0.50 (55%) in r²SCAN+rVV10, 0.35 (39%) in optB88-vdW and 0.16 (18%) in RPBE. On average rev-vdW-DF2 put the 7 from the gas 0.56 eV (77%) too low, the 5 splittings on the surface 0.29 eV (31%) too low and the 3 recombinations 0.28 eV (22%) too high. In rev-vdW-DF2, 29 differences between them of over 0.2 eV (0.87 on average) were 58% off, and 86% had the right sign. So rev-vdW-DF2 missed our pass mark (0.2 eV and 25%, with differences under 50% off and 85% right in sign). RPBE met it. Trends between faces are barely tested. No measured case had a halogen, a precursor or a large ligand, or was on Mo or a silicide.", "A random 162 steps were searched again on PET-MAD alone, about three times as hard and from another seed. In rev-vdW-DF2 its top was over 0.1 eV lower (about 14% of a typical barrier) in 24, and that much higher in 11. Only 10 of the lower ones were converged saddles that lead to the products, and those were at most 0.5 eV lower.", "As a test of the program alone, VASP made r²SCAN+rVV10 single points on the same structures for 1099 steps of smaller fragments without spin. Its barriers differed from our DFT code's by a mean 0.004 eV (0.6% of their mean size), and by at most 0.03."], "outcome": "The top is a saddle that was converged on DFT's forces, with a negative curvature along its mode. DFT relaxations from its two sides gave the structures before and after it. Those could stop at 0.05 eV/Å, so either may be a shelf and no true minimum. The saddle's mode hardly changes the reacting Si–H distance, so it's mainly another motion, such as a turn, a slide or an approach to the slab.", "top_above_the_reactants_eV": {"rev-vdW-DF2": 0.09, "r²SCAN+rVV10": 0.17, "optB88-vdW": 0.07, "RPBE": 0.11, "range": "0.10 eV, 91% of their mean size (0.10 eV without RPBE)"}, "top_above_the_free_molecule_eV": {"rev-vdW-DF2": -0.98, "r²SCAN+rVV10": -1.15, "optB88-vdW": -0.89, "RPBE": -0.4, "range": "0.75 eV, 88% of their mean size (0.26 eV without RPBE)", "signs": "agree"}, "reaction_energy_eV": {"rev-vdW-DF2": -0.36, "r²SCAN+rVV10": -0.41, "optB88-vdW": -0.27, "RPBE": -0.25, "range": "0.16 eV, 50% of their mean size (0.14 eV without RPBE)", "signs": "agree"}, "rates": {"about": "By transition-state theory, at kT/h over the highest in free energy of the top and the two sides, with no tunnelling, diffusion or count of equivalent paths. Where two fragments meet, a constant is per site, and is to be multiplied by both coverages. The adsorbate's atoms vibrate harmonically on a rigid slab, with imaginary modes and those under 50 cm⁻¹ raised to that, which understates the entropy of what is loosely bound.", "°C": [200, 300, 400], "forward": {"rev-vdW-DF2_zero_point_change_to_the_top_eV": -0.03, "rev-vdW-DF2_prefactor_over_the_top_at_300_°C_per_s": "4.4e+12", "log10_rate_constant_per_s": {"rev-vdW-DF2": [12.0, 12.1, 12.2], "r²SCAN+rVV10": [11.1, 11.4, 11.6], "optB88-vdW": [12.2, 12.3, 12.4], "RPBE": [11.7, 11.9, 12.0], "range": [1.1, 0.9, 0.8], "range_without_RPBE": [1.1, 0.9, 0.8]}}, "backward": {"rev-vdW-DF2_zero_point_change_to_the_top_eV": -0.01, "rev-vdW-DF2_prefactor_over_the_top_at_300_°C_per_s": "8.0e+12", "log10_rate_constant_per_s": {"rev-vdW-DF2": [8.1, 9.0, 9.6], "r²SCAN+rVV10": [6.7, 7.8, 8.6], "optB88-vdW": [9.4, 10.0, 10.5], "RPBE": [9.0, 9.7, 10.2], "range": [2.7, 2.2, 1.9], "range_without_RPBE": [2.7, 2.2, 1.9]}}, "from_the_gas": {"about": "Of an ideal gas that is trapped at every collision, and then either leaves or takes this step, on 15 sites a nm².", "collisions_per_site_and_s_at_10_Pa": [14000.0, 13000.0, 12000.0], "log10_chance_per_collision": {"rev-vdW-DF2": [0.0, 0.0, 0.0], "r²SCAN+rVV10": [0.0, 0.0, 0.0], "optB88-vdW": [0.0, 0.0, 0.0], "RPBE": [0.0, -0.2, -0.4], "range": [0.0, 0.2, 0.4], "range_without_RPBE": [0.0, 0.0, 0.0]}}}, "in_rev-vdW-DF2": {"apart": {"SiH4*": "Si to 1 Co and 1 Si; H to 1 Co; H to 1 Si", "H*": "H to 1 Co and 1 Si", "SiH3*": "Si to 2 Co and 2 Si; H to 1 Co"}, "along_the_path": {"before": {"eV_against_the_top_on_the_structures_mesh": -0.07, "parting_Si1–H2_Å": 1.83, "bonded": "Si to 1 Co; H to 1 Co"}, "top": {"eV_against_the_top_on_the_structures_mesh": 0.0, "parting_Si1–H2_Å": 1.93, "bonded": "Si to 1 Co and 1 Si; H to 1 Co"}, "after": {"eV_against_the_top_on_the_structures_mesh": -0.16, "parting_Si1–H2_Å": 2.32, "bonded": "Si to 2 Co and 1 Si; H to 1 Co (×2)"}}, "at_the_top": {"bonds_to_the_slab_Å": {"Si1–Co(s)": [2.3], "Si1–Si(s)": [2.87], "H2–Co(s)": [1.52]}, "own_bonds_Å": {"Si1–H3": 1.5, "Si1–H4": 1.58, "Si1–H5": 1.5}, "bader_charge_e": -0.07, "bader_charges_e": {"Si1": 2.08, "H2": -0.25, "H3": -0.64, "H4": -0.6, "H5": -0.65}, "work_function_eV": {"clean": 4.79, "with_it": 4.89}, "d_band_centre_of_the_bonded_atoms_when_clean_eV": -1.05, "largest_move_of_a_slab_atom_Å": 0.21, "wavenumbers_cm-1": "40 102 257 263 486 507 579 678 871 886 896 1548 1834 2087 2102", "structure_Å": "Si1 0.00 0.00 2.00; H2 1.27 1.37 1.51; H3 -0.81 0.95 2.83; H4 -1.08 -1.08 1.62; H5 0.90 -0.76 2.93; Si(s) -0.67 -0.50 -0.75; Co(s) 0.93 0.91 0.10"}}, "doubts": ["Some of these results are doubtful; see the notes after them."], "notes_on_the_results": {"doubts": ["On a rigid slab the saddle has no imaginary mode, so its lowest one is left out of the rates.", "On PET-MAD the molecule broke as it landed in 7 of 32 tries, so it probably also has a faster way to split than this one."]}, "run_times": ["a search for a fragment's poses with the learned potential PET-MAD (101 atoms): 378 s on 16 vCPUs (AMD EPYC).", "a search for a step's saddles with the learned potential PET-MAD (101 atoms): 1,190 s on 16 vCPUs (AMD EPYC).", "rev-vdW-DF2 search for a saddle and its ends in our DFT code, with the learned potential PET-MAD choosing the steps, 2 runs (101 atoms): 446 to 977 s each on 16 vCPUs (AMD EPYC).", "rev-vdW-DF2 relaxation of a slab in our DFT code (96 atoms): 26 s on 16 vCPUs (AMD EPYC).", "rev-vdW-DF2 single point on a slab in our DFT code, with a search for lower electronic states, 3 runs (96 to 101 atoms): 20 to 449 s each on 16 vCPUs (AMD EPYC).", "r²SCAN+rVV10 single point on a slab in our DFT code, with a search for lower electronic states, 2 runs (96 to 101 atoms): 140 to 284 s each on 16 vCPUs (AMD EPYC, Intel Xeon).", "optB88-vdW single point on a slab in our DFT code, with a search for lower electronic states, 2 runs (96 to 101 atoms): 38 to 56 s each on 16 vCPUs (AMD EPYC).", "RPBE single point on a slab in our DFT code, with a search for lower electronic states, 2 runs (96 to 101 atoms): 33 to 83 s each on 16 vCPUs (AMD EPYC, Intel Xeon).", "searches for saddles and their ends with a learned potential, and not DFT (101 atoms): 6 s on one shared H100.", "rev-vdW-DF2 force constants of an adsorbate by finite differences in our DFT code (101 atoms): 532 s on 16 vCPUs (AMD EPYC)."]}